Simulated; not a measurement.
{"formula": "Ba3MnPu2O9", "space_group": "P-3m1", "property": "magnetic ground state among collinear orders", "method": {"name": "r²SCAN+U (U = 1.7 eV on Mn)", "program": "dft", "known_error": "On oxides and halides with a U in our tests, it told rightly whether a magnet has a net moment or is an antiferromagnet in 158 of 184, missed measured ordered moments by 0.3 μB on average, and gave an order to 10 of 11 that really have none."}, "notes": ["The moments are spins alone, and a site's is that within a sphere whose radius is about 0.4 of its atom's shortest bond.", "A label such as O2 counts that element's sites, in the structure's order.", "The values with spin–orbit coupling rest on a further run, with no atom moved and the spins started along c. All the others leave it out. A small change in an actinide's spin doesn't show that the coupling matters little.", "A partly filled 5f shell has several states in r²SCAN, and a calculation can end in one that is up to 0.1 eV per atom above the lowest, with another gap and another ranking of the magnetic orders.", "The moments on plutonium are the spins alone, without the orbital moment, which opposes the spin and is usually as large or larger. The real moments on plutonium, and their order, may be quite different, or they may vanish.", "r²SCAN puts the filled 5f levels of plutonium too high and the empty ones too low, so the real gap may be much wider than r²SCAN's, as it was by 1.5 to 2 eV in our tests of three dioxides."], "caution": "Some of these results are doubtful; see the notes after them.", "values": {"magnetic_order": "antiferromagnetic", "kind_of_order_is_decided_in_this_method": true, "net_moment_μB_per_formula_unit": 0.0, "site_moments_μB": {"Mn": [3.99, -3.99], "Pu": [2.97, -2.97], "O2": [0.06, -0.06]}, "with_spin_orbit": {"sizes_of_spin_moments_μB": {"Mn": 4.0, "Pu": 2.77}}, "without_it_on_the_same_k_points": {"sizes_of_spin_moments_μB": {"Mn": 3.99, "Pu": 2.97}}, "list_of_orders": [{"order": "the ground state's order (spins opposed in none of the Mn–Pu pairs at 4.22 Å and all of the Pu–Pu pairs at 4.35 Å)", "energy_meV_per_magnetic_atom": -9.2}, {"order": "parallel spins", "energy_meV_per_magnetic_atom": 0}, {"order": "spins opposed in 1/3 of the Mn–Pu pairs at 4.22 Å and 2/3 of the Pu–Pu pairs at 4.35 Å", "energy_meV_per_magnetic_atom": 34}, {"order": "spins opposed in all of the Mn–Pu pairs at 4.22 Å and all of the Pu–Pu pairs at 4.35 Å", "energy_meV_per_magnetic_atom": 115}, {"order": "Mn opposed to Pu (spins opposed in all of the Mn–Pu pairs at 4.22 Å and none of the Pu–Pu pairs at 4.35 Å)", "energy_meV_per_magnetic_atom": 291}]}, "structure": {"cell": {"a": 6.018, "c": 7.408}, "sites": [["Ba", "1a", 0, 0, 0], ["Ba", "2d", "1/3", "2/3", 0.3442], ["Mn", "1b", 0, 0, 0.5], ["Pu", "2d", "1/3", "2/3", 0.8236], ["O", "3e", 0.5, 0, 0], ["O", "6i", 0.1667, 0.8333, 0.6647]], "relaxed_in": "r²SCAN+U (U = 1.7 eV on Mn)", "starting_structure": "a calculated one from the Alexandria database"}, "ground_state": {"method": "r²SCAN+U", "program": "dft", "energy_above_hull_meV_per_atom": 28}, "notes_on_the_results": {"notes": ["By their coarse meshes of k-points, the list's energies can be several meV off.", "Spins are parallel out to 4.22 Å, and opposed in all of the Pu–Pu pairs at 4.35 Å and in none at 5.92 Å. The spins form (001) layers 2.4 to 2.6 Å apart, three up and three down. The pairs that O bridges at over 140° are Mn–O–Pu at 4.22 Å (179°), all parallel; and Pu–O–Pu at 4.35 Å (180°), all opposed.", "This is the lowest state found from nine collinear starts. The list's distances and energies, per Mn or Pu atom, are from rougher runs with fewer k-points, on the structure relaxed from parallel spins. With the full k-points, and relaxed only where that promised a gain, this state lies 9.2 meV per Mn or Pu atom below parallel spins. Relaxing this order promised next to no gain, so its structure is the one to which the parallel start relaxed. The list leaves out further states, from +36 up. In the list, the state at +291 is a metal."]}}